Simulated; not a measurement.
{"formula": "Ca2FeCrO5", "space_group": "Pnma", "property": "relaxed structure and formation energy", "method": {"name": "r²SCAN+U (U = 2.5 eV on Fe and 1 eV on Cr)", "program": "dft", "known_error": "On oxides and halides with a U in our tests, it missed measured formation enthalpies by 0.03 eV per atom and volumes by 1% on average. Its competing phases and elements may have used any of our builds. Put on one zero, their energies agreed within 0.13 meV per atom in nine of ten, but about one magnetic run in fifty ended in another state."}, "notes": ["A learned potential took the relaxation's first steps, and DFT finished it. No distortion of lower symmetry was looked for, except any that an order of spins or orbitals brings, so the crystal may be unstable against one.", "The hull is built from a list of measured and predicted phases of these elements, in the same method. Most of those were relaxed by a learned potential and then loosely by DFT, which in a few left the potential's cell as it was.", "The energies of the metals with a U, and of O₂, F₂ and Cl₂, each have a shift that is fitted to measured formation enthalpies.", "A label such as O1 counts that element's sites, in the structure's order.", "The formation energy is relative to fcc Ca, Fe's fitted energy, Cr's fitted energy and O₂'s fitted energy.", "In our tests on oxides, the gap in r²SCAN with a U missed measured ones by 0.5 eV on average, and was about as often too wide as too narrow.", "r²SCAN+U can choose the wrong magnetic order, or give one to a crystal that really has none."], "structure": {"cell": {"a": 5.4, "b": 14.52, "c": 5.593}, "sites": [["Ca", "8d", 0.02, 0.106, 0.4758], ["Fe", "4c", 0.0554, 0.25, 0.9329], ["Cr", "4a", 0, 0, 0], ["O", "4c", 0.4053, 0.25, 0.8761], ["O", "8d", 0.0237, 0.6377, 0.9283], ["O", "8d", 0.238, 0.517, 0.2618]], "relaxed_in": "r²SCAN+U (U = 2.5 eV on Fe and 1 eV on Cr)", "before_relaxation": {"source": "a calculated one from the Materials Project", "space_group": "Pnma", "cell": {"a": 5.497, "b": 14.687, "c": 5.689}, "sites": [["Ca", "8d", 0.0217, 0.1067, 0.475], ["Fe", "4c", 0.0542, 0.25, 0.9309], ["Cr", "4a", 0, 0, 0], ["O", "4c", 0.4078, 0.25, 0.8801], ["O", "8d", 0.0279, 0.6395, 0.9247], ["O", "8d", 0.2348, 0.519, 0.265]]}}, "values": {"formation_energy_eV_per_atom": -2.635, "energy_above_hull_meV_per_atom": 10, "band_gap_eV": 1.73, "gap_is_direct": true, "least_direct_gap_eV": 1.73, "density_g_per_cm3": 4.06, "volume_Å3_per_atom": 12.18, "magnetic_order": "antiferromagnetic", "kind_of_order_is_decided_in_this_method": true, "net_moment_μB_per_formula_unit": 0.0, "dimensions_of_bonding": 3, "is_polar": false, "nearest_neighbours_Å": {"Fe–O": 1.86, "Cr–O": 1.96, "Ca–O": 2.32}, "neighbours": {"Ca": "8 O at 2.32 to 2.98 Å [1 more O at 3.37 Å]", "Fe": "4 O (2 at 1.86, 1 at 1.91 and 1 at 1.92 Å) [FeO₄ tetrahedron, angles 106 to 123°]", "Cr": "6 O (4 at 1.96 and 2 at 2.04 Å) [CrO₆ octahedron, angles 87 to 93°]", "O1": "2 Fe at 1.91 and 1.92 Å (125° apart) and 2 Ca at 2.33 Å", "O2": "1 Fe at 1.86 Å, 1 Cr at 2.04 Å (Fe–O–Cr 140°) and 3 Ca (1 at 2.32, 1 at 2.52 and 1 at 2.98 Å)", "O3": "2 Cr at 1.96 Å (165° apart) and 4 Ca at 2.40 to 2.70 Å"}, "shortest_distances_of_other_pairs_Å": {"Ca–Cr": 3.02, "Ca–Ca": 3.1, "Ca–Fe": 3.31, "Fe–Fe": 3.39, "Fe–Cr": 3.66, "Cr–Cr": 3.89}, "lowest_mixture_of_other_formulas": [{"formula": "Ca2Fe2O5", "space_group": "Pnma", "share_of_atoms": 0.5, "formation_energy_eV_per_atom": -2.452, "structure_is_from": "the Materials Project"}, {"formula": "CaCr2O4", "space_group": "Pnma", "share_of_atoms": 0.389, "formation_energy_eV_per_atom": -2.708, "structure_is_from": "the Materials Project"}, {"formula": "CaO", "space_group": "Fm-3m", "share_of_atoms": 0.111, "formation_energy_eV_per_atom": -3.293, "structure_is_from": "the Materials Project"}], "energy_above_that_mixture_meV_per_atom": 10}, "notes_on_the_results": {"notes": ["Through its 8 O, Ca shares faces with 3 Ca and 3 Cr, edges with 1 Fe and 1 Cr, and corners with 9 Ca and 3 Fe. Through its 4 O, Fe shares edges with 2 Ca, and corners with 6 Ca, 2 Fe (Fe–O–Fe 125°) and 2 Cr. Through its 6 O, Cr shares faces with 6 Ca, edges with 2 Ca, and corners with 2 Fe and 4 Cr (Cr–O–Cr 165°).", "No other structure of this formula was found to lie lower.", "Occupations of the d shells' natural orbitals, out of 1 for each spin, with U = 1 eV on Cr and 2.5 eV on Fe: Fe, majority 1.00 × 2, 0.99 × 3 and minority 0.26, 0.22, 0.19, 0.16, 0.12; Cr, majority 0.98 × 2, 0.97, 0.31, 0.28 and minority 0.25, 0.23, 0.13, 0.12, 0.11.", "The band gap is direct, at the zone-boundary point k = (0.5, 0, 0.5). Here k is in the reciprocal axes of the conventional cell."]}, "run_times": {"relaxation_and_ground_state": ["The learned potential PET-OMat, first guess at the structure, which DFT may not use (36 atoms): 12 s on 4 vCPUs (AMD EPYC).", "r²SCAN+U single point, 8 runs (36 atoms, 24 k-points): from 22 s (light settings) to 41 s (spin-polarised, light settings) on 4 vCPUs (AMD EPYC), summing to 4.3 min.", "r²SCAN+U single point, 37 runs (spin-polarised): from 11 s (36 atoms, 24 k-points, light settings) to 48 s (36 atoms, 100 k-points) on 16 vCPUs, summing to 12 min.", "r²SCAN+U relaxation, 2 runs (36 atoms, 24 k-points, spin-polarised, 6 steps): 26 to 43 s each on 16 vCPUs (AMD EPYC).", "r²SCAN+U single point with band energies, 3 runs (36 atoms, 100 k-points, spin-polarised): from 55 s (bands at 30 k-points) to 80 s (bands at 64 k-points) on 16 vCPUs (AMD EPYC), summing to 3.2 min.", "Together these used 4.6 vCPU-hours."]}}